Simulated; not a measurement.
{"formula": "La6NiAu2N", "space_group": "P2_1/c", "property": "Bader charges", "method": {"name": "r²SCAN, with Bader's analysis of the density", "program": "our DFT code", "known_error": "In our tests on over 100 crystals, our DFT code's and VASP's mean charges of an element differed by 0.01 e in the median, and by about 0.3 e at most, in perchlorates, where our DFT code's match a calculation with all the electrons."}, "notes": ["A Bader charge is not an oxidation state: in a salt it's usually smaller, and in an alloy it also counts how the atoms share the space.", "Our own script averages the atoms' charges, and gives any maximum of the density on a bond between two like atoms of a non-metal or metalloid to those atoms.", "Electrons between the atoms, as in an electride, count as an atom's unless the density has a maximum there.", "The values leave out spin–orbit coupling."], "values": {"mean_charges_e": {"La": 1.21, "Ni": -1.44, "Au": -1.98, "N": -1.83}, "mean_basin_volumes_Å3": {"La": 26.6, "Ni": 25.6, "Au": 37.6, "N": 15.8}}, "structure": {"cell": {"a": 6.948, "b": 7.527, "c": 12.522, "beta": 122.37}, "sites": [["La", "4e", 0.1423, 0.0293, 0.2673], ["La", "4e", 0.2559, 0.6827, 0.0608], ["La", "4e", 0.3782, 0.2086, 0.0559], ["Ni", "2a", 0, 0, 0], ["Au", "4e", 0.3115, 0.0894, 0.7614], ["N", "2d", 0.5, 0, 0.5]], "relaxed_in": "r²SCAN", "starting_structure": "a calculated one from the Alexandria database"}, "ground_state": {"method": "r²SCAN", "program": "our DFT code", "energy_above_hull_meV_per_atom": 54, "magnetic_order": "none"}, "run_times": {"this_property": ["Our DFT code, r²SCAN single point with Bader charges (20 atoms, 168 k-points): 28 s on 16 vCPUs (AMD EPYC)."]}}